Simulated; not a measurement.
{"formula": "BaIrZn2", "space_group": "Cmcm", "property": "electric field gradients and quadrupole couplings", "method": {"name": "r²SCAN", "program": "dft", "known_error": "These runs use's own PAW data, which differ from the ground state's."}, "notes": ["The gradients are for atoms at rest. Vzz is the tensor's principal value of largest size. A coupling is the size of eQVzz/h, for the isotope's tabulated quadrupole moment Q (Stone, IAEA, INDC(NDS)-0833, 2021).", "Spin–orbit coupling is left out, which can move the gradients at and beside Ir. In our tests it moved some heavy elements' by next to nothing, and Bi's in Bi₂Se₃ by over half."], "caution": "Some of these results are doubtful; see the notes after them.", "structure": {"cell": {"a": 4.243, "b": 11.573, "c": 7.505}, "sites": [["Ba", "4c", 0, 0.0503, 0.25], ["Ir", "4c", 0, 0.7821, 0.25], ["Zn", "8f", 0, 0.3093, 0.0645]], "relaxed_in": "r²SCAN", "starting_structure": "a calculated one from the Alexandria database"}, "values": {"sites": {"Ba": {"Vzz_1e21_V_per_m2": -12.8, "asymmetry": 0.72, "isotope": "137Ba", "quadrupole_coupling_size_MHz": 72.8, "highest_NQR_line_MHz": 39.4}, "Ir": {"Vzz_1e21_V_per_m2": 22.1, "asymmetry": 0.17, "Vzz_axis": "along b", "isotope": "191Ir", "quadrupole_coupling_size_MHz": 436, "highest_NQR_line_MHz": 219}, "Zn": {"Vzz_1e21_V_per_m2": 8.27, "asymmetry": 0.09, "isotope": "67Zn", "quadrupole_coupling_size_MHz": 24.4, "highest_NQR_line_MHz": 7.3}}}, "ground_state": {"method": "r²SCAN", "program": "dft", "energy_above_hull_meV_per_atom": 51, "magnetic_order": "none"}, "notes_on_the_results": {"notes": ["By Löwdin's projections in the DFT code, Ir's d orbitals hold 8.56 electrons, and dxy + dx²−y² − (dxz + dyz)/2 − dz² is −0.03, with z along the axis of Vzz. These counts move charge from anions to cations, so they compare only between sites with like neighbours, and to about 0.03 electron. A positive imbalance makes Vzz more positive, but uneven p orbitals, which aren't counted, often outweigh it.", "The gradient at Ir is less sure than the known error says.", "At Ba and Zn, a coarser mesh of k-points may change the gradient by up to a quarter, or by 0.04 × 10²¹ V/m² where it is small."]}, "run_times": {"this_property": ["r²SCAN single point with electric field gradients (8 atoms, 2,240 k-points): 61 s on 4 vCPUs (Intel Xeon).", "r²SCAN single point with electric field gradients on a coarser k-mesh as a check (8 atoms, 1,120 k-points): 40 s on 4 vCPUs (Intel Xeon).", "r²SCAN single point (8 atoms, 540 k-points): 41 s on 4 vCPUs (AMD EPYC).", "Together these used 9.5 vCPU-minutes."]}}